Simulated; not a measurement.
{"formula": "CaInMoF6", "space_group": "P-31c", "property": "magnetic ground state among collinear orders", "method": {"name": "r²SCAN+U (U = 2.7 eV on Mo)", "program": "dft", "known_error": "On oxides and halides with a U in our tests, it told rightly whether a magnet has a net moment or is an antiferromagnet in 158 of 184, missed measured ordered moments by 0.3 μB on average, and gave an order to 10 of 11 that really have none. Its competing phases and elements may have used one too. Put on one zero, their energies agreed within 0.13 meV per atom in nine of ten, but about one magnetic run in fifty ended in another state."}, "notes": ["The moments are spins alone, and a site's is that within a sphere whose radius is about 0.4 of its atom's shortest bond. That holds only a third to three quarters of a 4d or 5d ion's spin.", "The gap in r²SCAN+U may be too narrow, but a U on Mo or W can also open a gap in a crystal that is really a metal."], "caution": "Some of these results are doubtful; see the notes after them.", "values": {"magnetic_order": "ferromagnetic", "kind_of_order_is_decided_in_this_method": false, "net_moment_μB_per_formula_unit": 3.0, "magnetisation_T": 0.21, "site_moments_μB": {"Mo": 1.76, "F": 0.03}, "list_of_orders": [{"order": "parallel spins", "energy_meV_per_magnetic_atom": 0}, {"order": "spins opposed in none of the Mo–Mo pairs at 5.90 Å and half at 6.48 Å", "energy_meV_per_magnetic_atom": 0.0}, {"order": "spins opposed in none of the Mo–Mo pairs at 5.90 Å and all at 6.48 Å", "energy_meV_per_magnetic_atom": 0.1}, {"order": "spins opposed in 2/3 of the Mo–Mo pairs at 5.90 Å and 2/3 at 6.48 Å", "energy_meV_per_magnetic_atom": 0.1}]}, "structure": {"cell": {"a": 5.905, "c": 11.023}, "sites": [["Ca", "2c", "1/3", "2/3", 0.25], ["In", "2b", 0, 0, 0], ["Mo", "2d", "2/3", "1/3", 0.25], ["F", "12i", 0.0244, 0.3808, 0.6505]], "relaxed_in": "r²SCAN+U (U = 2.7 eV on Mo)", "starting_structure": "a calculated one from the Alexandria database"}, "ground_state": {"method": "r²SCAN+U", "program": "dft", "energy_above_hull_meV_per_atom": 93}, "notes_on_the_results": {"notes": ["By their coarse meshes of k-points, the list's energies can be several meV off.", "The lowest orders that were compared lie within 1 meV per magnetic atom of each other, so in this method the crystal would order only below about 10 K, if at all, unless other pairs of spins couple more strongly.", "The lowest calculated mixture of competing phases rests on the fitted energy of Mo, with which that metal's compounds are usually off by 0.1 eV for each of its atoms, and seldom by over 0.3. Alloys and other metal-rich compounds of Mo are left out in r²SCAN+U, and one of them might lower the mixture.", "The magnetic order is undecided, since the lowest states are too close to rank with confidence. One of them has opposed spins and no net moment, and the values are for another.", "This is the lowest state found from seven collinear starts. The list's distances and energies, per Mo, are from rougher runs with fewer k-points, on the structure relaxed from parallel spins. The gap depends on the order: in r²SCAN+U and on the same k-points, another state, with opposed spins and no net moment, has a gap that is 0.25 eV wider. The list leaves out further states, from +0.1 up."]}}